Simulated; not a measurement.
{"formula": "NaGaWO5", "space_group": "C2/c", "property": "effective masses", "method": {"name": "r²SCAN without spin–orbit coupling or phonons, as the bare bands' conductivity masses, averaged over each edge's carriers at 300 K", "program": "The DFT code and BoltzTraP2 26.3.1", "known_error": "We have no test on bands as narrow as its holes', whose masses depend strongly on the functional, and whose real carriers often hop as small polarons, while in our tests the electrons' masses of 12 semiconductors were 8% off HSE06's."}, "notes": ["A carrier's mass is the harmonic mean over directions.", "The distance to the next band is the least at one k-point, among the states within 0.1 eV of the edge.", "Spin–orbit coupling on its heavy atoms can change the masses markedly.", "The remaining notes are on the crystal's structure and ground state.", "The gap in r²SCAN is typically 20 to 30% too narrow, by our tests."], "values": {"electron_mass_mₑ": 1.1, "electron_masses_by_direction_mₑ": {"at 2° from c": 0.63, "along b": 1.6, "at 2° from the normal to the bc plane": 1.8}, "electron_density_of_states_mass_mₑ": 1.1, "effective_density_of_conduction_states_at_300_K_per_cm3": 2.9e+19, "conduction_bottom_at": "Γ", "distance_to_the_next_conduction_band_eV": 0.19, "hole_mass_mₑ": 4.0, "hole_masses_by_direction_mₑ": {"at 20° from the normal to the ab plane": 2.7, "along b": 4.9, "at 20° from a": 6.0}, "hole_density_of_states_mass_mₑ": 4.5, "effective_density_of_valence_states_at_300_K_per_cm3": 2.4e+20, "valence_top_at": "Γ", "distance_to_the_next_valence_band_eV": 0.09}, "structure": {"cell": {"a": 6.8, "b": 8.988, "c": 7.375, "beta": 114.93}, "sites": [["Na", "4e", 0, 0.3269, 0.25], ["Ga", "4e", 0, 0.6867, 0.25], ["W", "4a", 0, 0, 0], ["O", "4e", 0, 0.06, 0.25], ["O", "8f", 0.0975, 0.1953, 0.6031], ["O", "8f", 0.2078, 0.4408, 0.9133]], "relaxed_in": "r²SCAN", "starting_structure": "a calculated one from the Alexandria database"}, "ground_state": {"method": "r²SCAN", "program": "dft", "energy_above_hull_meV_per_atom": 36, "magnetic_order": "none"}, "run_times": {"this_property": ["r²SCAN single point with band energies, 5 runs (16 atoms, 48 k-points): from 7 s (bands at 88 k-points) to 22 s (bands at 320 k-points) on 16 vCPUs, summing to 83 s.", "BoltzTraP2, band interpolation and Boltzmann transport (16 atoms, 6 bands, 613 irreducible k-points): 11 s on 4 vCPUs (AMD EPYC).", "Together these used 23 vCPU-minutes."]}}